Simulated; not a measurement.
{"formula": "In8Sb", "space_group": "I4/mmm", "property": "relaxed structure and formation energy", "method": {"name": "r²SCAN", "program": "dft", "known_error": "On alloys and other crystals with few anions or none in our tests, it missed measured formation enthalpies by 0.05 eV per atom and volumes by 1.5% on average. Its competing phases and elements may have used any of our builds. Put on one zero, their energies agreed within 0.13 meV per atom in nine of ten, but about one magnetic run in fifty ended in another state."}, "notes": ["A learned potential took the relaxation's first steps, and DFT finished it. No distortion of lower symmetry was looked for, except any that an order of spins or orbitals brings, so the crystal may be unstable against one.", "The hull is built from a list of measured and predicted phases of these elements, in the same method. Most of those were relaxed by a learned potential and then loosely by DFT, which in a few left the potential's cell as it was.", "The states at the Fermi level are averaged over about 0.1 eV.", "A label such as In1 counts that element's sites, in the structure's order.", "Our list of phases has no other structure of this formula, so none was compared."], "structure": {"cell": {"a": 9.422, "c": 5.456}, "sites": [["In", "8h", 0.3348, 0.3348, 0], ["In", "8i", 0.3328, 0, 0], ["Sb", "2a", 0, 0, 0]], "relaxed_in": "r²SCAN", "before_relaxation": {"source": "a calculated one from the Alexandria database", "space_group": "I4/mmm", "cell": {"a": 9.758, "c": 5.203}, "sites": [["In", "8h", 0.3353, 0.3353, 0], ["In", "8i", 0.3338, 0, 0], ["Sb", "2a", 0, 0, 0]]}}, "values": {"formation_energy_eV_per_atom": 0.025, "energy_above_hull_meV_per_atom": 95, "cohesive_energy_eV_per_atom": 2.39, "band_gap_eV": 0.0, "states_at_fermi_level_per_eV_per_atom": 0.46, "unenhanced_sommerfeld_coefficient_mJ_per_K2_per_mol_of_atoms": 1.09, "density_g_per_cm3": 7.13, "volume_Å3_per_atom": 26.91, "magnetic_order": "none", "formation_energy_with_spin_orbit_eV_per_atom": 0.025, "band_gap_with_spin_orbit_eV": 0.0, "states_at_fermi_level_with_spin_orbit_per_eV_per_atom": 0.46, "dimensions_of_bonding": 3, "is_polar": false, "nearest_neighbours_Å": {"In–In": 3.11, "In–Sb": 3.14}, "neighbours": {"In1": "10 In at 3.11 to 3.54 Å and 2 Sb at 3.51 Å [cuboctahedron]", "In2": "1 Sb at 3.14 Å and 11 In (3 at 3.15 and 8 at 3.52 Å) [cuboctahedron]", "Sb": "12 In (4 at 3.14 and 8 at 3.51 Å) [distorted cuboctahedron]"}, "lowest_mixture_of_other_formulas": [{"formula": "In", "space_group": "Cmce", "share_of_atoms": 0.778, "formation_energy_eV_per_atom": -0.019, "lies_below_the_elements_reference": true, "structure_is_by_analogy": true}, {"formula": "InSb", "space_group": "F-43m", "share_of_atoms": 0.222, "formation_energy_eV_per_atom": -0.249, "structure_is_from": "the Materials Project"}], "energy_above_that_mixture_meV_per_atom": 95}, "notes_on_the_results": {"notes": ["The values with spin–orbit coupling rest on a further run, with no atom moved. All the others leave it out. The coupling's change in the states at the Fermi level is only rough, above all near a band's edge, since its tetrahedra aren't corrected for the bands' curvature.", "The formation energy is relative to tetragonal In and rhombohedral Sb.", "No moments survive from a start with parallel spins."]}, "run_times": {"relaxation_and_ground_state": ["The learned potential PET-MAD, first guess at the structure, which DFT may not use (9 atoms): 12 s on 4 vCPUs (Intel Xeon).", "r²SCAN single point, 3 runs (9 atoms): from 7 s (160 k-points, light settings) to 11 s (160 k-points, spin-polarised, light settings) on 4 vCPUs (AMD EPYC), summing to 27 s.", "r²SCAN relaxation (9 atoms, 160 k-points, 7 steps): 24 s on 4 vCPUs (AMD EPYC).", "r²SCAN relaxation (9 atoms, 360 k-points, 4 steps): 5 s on 16 vCPUs (AMD EPYC).", "r²SCAN single point with band energies (9 atoms, 180 k-points, bands at 94 k-points): 9 s on 16 vCPUs (AMD EPYC).", "r²SCAN single point with density of states (9 atoms, 81 k-points, 648-point k-mesh for the density of states): 19 s on 4 vCPUs (AMD EPYC).", "r²SCAN+SOC single point with density of states (9 atoms, 81 k-points, 648-point k-mesh for the density of states): 20 s on 16 vCPUs (AMD EPYC).", "Together these used 15 vCPU-minutes."]}}